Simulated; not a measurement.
{"formula": "SrSnO3", "space_group": "Pnma", "property": "point defect", "of": {"defect": "Sb on Sn's site"}, "method": {"name": "DD-RSH-CAM supercell at one k-point, with the atoms held where r²SCAN left them after a search in PBEsol, and corrected for its size", "program": "VASP 6.6.1, with our DFT code for the band gap and the permittivities, and pydefect 0.10.1 for the correction", "known_error": "Seventeen donors' levels were 0.19 eV from measured ones on average, but the six deeper than 0.1 eV were 0.4 off and the worst 1.7."}, "notes": ["Charges from +1 to −1 were calculated, in a supercell of 80 atoms whose images lie 11.4 Å apart. There, at one mean-value k-point, away from Γ, VASP relaxed seven defect structures with PBEsol, and then, with r²SCAN, the best at each charge that the defect held. A relaxation stops, often at its first step in the second functional, once it is predicted to gain under 4 meV more in the first or 8 meV in the second, and that gain is counted. One that runs out of steps may have up to 50 meV left. The size correction (after Kumagai and Oba) uses a static permittivity of 14.5 to 17.0 by axis.", "VASP then ran DD-RSH-CAM on three of the defect's structures and on the perfect cell, with the atoms held. Those are the states that were stable in r²SCAN or might become so, and the hybrid hasn't tested any other charge. The valence-band top is the perfect cell's highest level, moved by r²SCAN's step from its k-point to the true top, and the gap of 4.9 eV is DD-RSH-CAM's by our DFT code. These values leave out spin–orbit coupling, which hardly changes the ground state's gap. DD-RSH-CAM's share of exact exchange falls from 100% at short range to 25% at long range, which is the inverse of the crystal's electronic permittivity, and is half way between at 0.3 Å.", "Only the nearest neighbours are listed, so longer bonds may be left out.", "The remaining notes are on the crystal's structure and ground state.", "The gap in r²SCAN is typically 20 to 30% too narrow, by our tests."], "caution": "Some of these results are doubtful; see the notes after them.", "values": {"host_band_gap_eV": 4.85, "stable_charges": [1, 0], "further_charges_may_be_stable": true, "transition_levels": [{"charges": "+1/0", "above_valence_band_eV": 4.83, "below_conduction_band_eV": 0.02, "kind": "shallow donor"}]}, "structure": {"cell": {"a": 5.73, "b": 8.087, "c": 5.721}, "sites": [["Sr", "4c", 0.0268, 0.25, 0.4944], ["Sn", "4a", 0, 0, 0], ["O", "4c", 0.4865, 0.25, 0.5673], ["O", "8d", 0.2178, 0.5354, 0.7174]], "relaxed_in": "r²SCAN", "starting_structure": "a measured one from the Crystallography Open Database"}, "ground_state": {"method": "r²SCAN", "program": "our DFT code", "energy_above_hull_meV_per_atom": 0, "magnetic_order": "none"}, "notes_on_the_results": {"notes": ["As the Fermi level rises through the gap, the defect's charge goes from +1 to 0. (+1/0) is shallow: no deeper state of its electron was found, and a hydrogen-like model with a calculated band mass of 0.36 free-electron masses binds it by roughly 0.02 eV. No negative state was found to be stable in the gap (though the crossing (+1/−1) lies only 0.15 eV inside the conduction band).", "Counting from the valence-band top, the study from r²SCAN's energies, in HSE06's gap of 3.5 eV, has (+1/0) shallow, about 0.02 eV from the conduction-band bottom by a hydrogen-like model.", "At a charge of +1, it has 6 O at 2.00 Å, where Sn had 6 O at 2.06 Å.", "In DD-RSH-CAM some of the charge is in a band at a charge of 0, so that state is left out.", "At a charge of −1 the extra electrons spread widely from each of the search's usual starting structures that settled in PBEsol, whose conduction band lies too low. So three distorted starting structures were relaxed again at a k-point where that band lies 0.76 eV higher. The lowest structure that kept those electrons localised wasn't the best at that charge back at the usual k-point. A DX centre isn't ruled out.", "These further numbers aren't settled. A state at a charge of 0 isn't counted, since some of the charge is in a band. If it is counted, then by DD-RSH-CAM's own states, at +1, 0 and −1, (+1/0) lies 0.05 eV inside the conduction band. The energy of so spread an electron depends on the cell. At its one k-point, the perfect crystal's lowest empty level lies 0.76 eV above the conduction-band bottom, and the electron gains up to 0.44 eV by exchange with itself.", "A shallow level's depth isn't the hybrid's own, since the model takes its mass and permittivity from the study in r²SCAN. In our tests on nine oxides of Zn, Cd or main-group metals, DD-RSH-CAM's gap was always wider than the measured one, by 0.7 eV on average. So this gap may be too wide, and levels may lie nearer one edge or both than is given."]}, "run_times": {"this_property": ["Our DFT code, r²SCAN DFPT permittivity and Born charges with their ground state (20 atoms, 72 k-points, further k-points of its own for the field's response): 45 s on 16 vCPUs (Intel Xeon).", "Our DFT code, RPA@r²SCAN dielectric matrix at one q-point with its ground state (20 atoms, 2 k-points, 1,106 empty bands, 150 eV screening cutoff): 18 s on 16 vCPUs (AMD EPYC).", "Our DFT code, DD-RSH-CAM single point (20 atoms, 32 k-points): 34 s on 16 vCPUs (AMD EPYC).", "Our DFT code, r²SCAN single point (20 atoms, 36 k-points): 25 s on 4 vCPUs (Intel Xeon Platinum 8259CL).", "Our DFT code, HSE06 single point (20 atoms, 32 k-points): 49 s on 16 vCPUs (AMD EPYC).", "Our DFT code, r²SCAN single point with band energies (20 atoms, 64 k-points, bands at 4 k-points): 11 s on 16 vCPUs (AMD EPYC).", "Our DFT code, r²SCAN DFPT Γ-point phonons, permittivity and Born charges with their ground state (20 atoms, 72 k-points, further k-points of its own for the field's response): 73 s on 16 vCPUs (Intel Xeon).", "pydefect, finite-size charge corrections, 12 runs: 2 to 3 s each on 4 vCPUs, summing to 25 s.", "Its runs, timed or not, include those on the perfect crystal, and the semilocal search for the defect's structures."]}}